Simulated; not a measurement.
{"formula": "Na3AgO2", "space_group": "Ibam", "property": "point defect", "of": {"defect": "Na on Ag's site"}, "method": {"name": "HSE06 supercell at one k-point, with the atoms held where r²SCAN left them after a search in PBEsol, and corrected for its size", "program": "VASP 6.6.1, with our DFT code for the band gap and the permittivities, and pydefect 0.10.1 for the correction"}, "notes": ["Charges from +2 to −2 were calculated, in a supercell of 60 atoms whose images lie 10.2 Å apart. There, at one mean-value k-point, away from Γ, VASP relaxed 14 defect structures with PBEsol, and then, with r²SCAN, the best at each charge that the defect held. A relaxation stops, often at its first step in the second functional, once it is predicted to gain under 4 meV more in the first or 8 meV in the second, and that gain is counted. One that runs out of steps may have up to 50 meV left. The size correction (after Kumagai and Oba) uses a static permittivity of 6.8 to 7.1 by axis.", "VASP then ran HSE06 on one of the defect's structures and on the perfect cell, with the atoms held. Those are the states that were stable in r²SCAN or might become so, and the hybrid hasn't tested any other charge. The valence-band top is the perfect cell's highest level, moved by r²SCAN's step from its k-point to the true top, and the gap of 2.3 eV is HSE06's by our DFT code.", "An electron that might trap itself beside it wasn't sought. Only the nearest neighbours are listed, so longer bonds may be left out.", "The remaining notes are on the crystal's structure and ground state.", "r²SCAN puts Cu's and Ag's filled d levels too high, so such a compound's gap is typically 0.8 to 1.5 eV too narrow, and can close."], "caution": "The crystal's structure or ground state is in some doubt; see the notes after the results.", "structure": {"cell": {"a": 5.432, "b": 10.843, "c": 5.882}, "sites": [["Na", "4a", 0, 0, 0.25], ["Na", "8g", 0, 0.2604, 0.25], ["Ag", "4d", 0.5, 0, 0], ["O", "8j", 0.2258, 0.1353, 0]], "relaxed_in": "r²SCAN", "starting_structure": "a measured one from the Crystallography Open Database"}, "values": {"host_band_gap_eV": 2.28, "stable_charges": [0], "transition_levels": []}, "ground_state": {"method": "r²SCAN", "program": "our DFT code", "energy_above_hull_meV_per_atom": 0, "magnetic_order": "none"}, "notes_on_the_results": {"notes": ["The defect is neutral at every Fermi level, with no level found in the gap. No positive state was found to be stable in the gap. No negative state was found to be stable in the gap.", "Counting from the valence-band top, the study from r²SCAN's energies, in the same gap, has no level in the gap.", "At a charge of 0, it has 2 O at 2.18 Å, where Ag had 2 O at 2.09 Å.", "The remaining notes are on the crystal's structure and ground state.", "Learned potentials relaxed some other structures of this formula and put them higher, and DFT didn't calculate them, so one may still be lower."], "on_the_method": {"known_error": "This sort of defect wasn't checked systematically, but donors' levels deeper than 0.1 eV were 0.3 eV from measured ones on average, and anion vacancies' 0.5 eV."}}, "run_times": {"this_property": ["Our DFT code, r²SCAN single point (12 atoms, 72 k-points): 8 s on 4 vCPUs (AMD EPYC).", "Our DFT code, HSE06 single point with band energies (12 atoms, 75 k-points, bands at 1 k-point): 37 s on 16 vCPUs (AMD EPYC).", "Our DFT code, r²SCAN single point with band energies (12 atoms, 135 k-points, bands at 4 k-points): 12 s on 4 vCPUs (AMD EPYC).", "Our DFT code, r²SCAN DFPT Γ-point phonons, permittivity and Born charges with their ground state (12 atoms, 96 k-points, further k-points of its own for the field's response): 38 s on 16 vCPUs (AMD EPYC).", "pydefect, finite-size charge corrections, 13 runs: 2 s each on 4 vCPUs (Intel Xeon), summing to 26 s.", "Its runs, timed or not, include those on the perfect crystal, and the semilocal search for the defect's structures."]}}